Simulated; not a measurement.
{"material": "NaTaO₃/K₀.₅Na₀.₅Ta₀.₅Sb₀.₅O₃ on SrTiO₃(001)", "family": "junctions of perovskite oxides", "design": {"substrate": "SrTiO3", "face": "001", "first": "NaTaO3", "second": "K0.5Na0.5Ta0.5Sb0.5O3"}, "junction": "NaTaO₃/K₀.₅Na₀.₅Ta₀.₅Sb₀.₅O₃ on SrTiO₃(001)", "structure": "perovskite", "substrate": "SrTiO₃", "face": "(001)", "method": {"program": "dft", "version": "0.2.0 for most permittivities and relaxations of superlattices", "settings": "PAW at 520 eV. Each layer is relaxed in r²SCAN as a strained bulk crystal. Its band edges are those of a dielectric-dependent hybrid, which is PBE0 with its share of exact exchange set once to the inverse of the layer's electronic permittivity in r²SCAN. r²SCAN adds the shifts from a finer k-mesh and from spin–orbit coupling. The potentials at the atoms of an r²SCAN superlattice line up the two layers, whose middles are held while the interfaces relax, and the barriers are the mean of its two interfaces'."}, "check_against_measurements": {"summary": "The barrier for holes was compared with five measured junctions (Schafranek et al., 2011; Treske et al., 2015; Baniecki et al., 2017; Kim et al., 2019; Hoffmann et al., 2026), which are too few for a verdict. Two of the five are photoemission values that their authors think 0.3 and 0.4 eV too small, and two more junctions were left out since laboratories disagree. Its mean error was 0.58 eV in a value, more than the measured values' mean size of 0.34 eV, and 0.43 eV in a change between two junctions, which beats predicting no change (0.73 eV) only through one of the five. Two barriers calculated as 1.1 eV were measured as 0.16 and 0.30 eV, and one calculated as −0.54 eV as 0.15 eV. HSE06, which hadn't been chosen beforehand, did better on the same five, with 0.37 eV in a value and 0.16 eV in a change. The barrier for electrons did worse than predicting no change, with a mean error of 1.2 eV on six junctions, whose values were derived from valence offsets and gaps, or from tunnelling fits that their authors call underestimates (Kim et al., 2017 and 2019; Cho et al., 2021). Alloys and the gaps are unchecked.", "properties": {"barrier for holes": {"bar": "missed, with too few cases, an error in a change of 0.43 eV, against a bar of 0.35 and 0.73 for predicting no change, and an error in a value of 0.58 eV, against a bar of 0.17", "least_change_taken_as_resolved": "0.75 eV"}}, "failed": {"barrier for electrons": "an error in a change of 0.83 eV, against a bar of 0.13 and 0.27 for predicting no change"}}, "warnings": "An alloy is one small ordered cell, the interfaces are undoped, and the atoms don't vibrate. Whether a layer could be grown, or would relax its strain, separate or take another structure, is untested. Each bulk layer keeps a centre of inversion, so a ferroelectric is calculated unpolarised. The superlattice's free planes can polarise. In five junctions with a titanate, barring their moves in the plane changed the r²SCAN line-up by up to 0.05 eV. Relaxed in the DFT code's r²SCAN, eleven alloys' lattice constants lay from 0.1% below to 0.8% above the interpolated ones, so an alloy's strains can be out by that much. Two B cations in equal amounts are in rock-salt order, whose gap may be far from a random alloy's. The layers share an AO plane at one interface and a BO₂ plane at the other, and the barriers are the mean of the two. Those planes leave no charge even where the cations' valences differ, so any electron gas is left out.", "definitions": "The barrier for electrons is the second layer's conduction edge less the first's, and that for holes is the first's valence edge less the second's. Of the four methods, the last is the result, and the only one that the check against measurements speaks of. The substrate only sets the lattice in the plane. Strain is positive under tension, against a lattice that in an alloy is interpolated linearly between calculated ones.", "barriers_from_the_first_layer_into_the_second_eV": {"r²SCAN": {"electrons": 0.522, "holes": -0.02}, "HSE06": {"electrons": 0.536, "holes": 0.069}, "dielectric-dependent hybrid": {"electrons": 0.648, "holes": 0.295}, "that hybrid with spin–orbit coupling": {"electrons": 0.743, "holes": 0.292}}, "calculated_alignment": "straddling (type I)", "layers": [{"material": "NaTaO₃", "is_an_ordered_model_of_an_alloy": false, "strains_along_the_cell_vectors_in_the_plane_percent": [0.62, 0.62], "principal_strains_in_the_plane_percent": [0.62, 0.62], "strain_along_the_growth_percent": -0.06, "mean_bonds_A": {"Ta–O": 1.984}, "mean_B_O_B_angles_degrees": {"in the plane": 158.7, "across the plane": 157.6}, "electronic_permittivity_r2scan": 4.75, "share_of_exact_exchange": 0.211, "orbitals_of_the_edges_r2scan": {"valence": {"O 2p": 0.993}, "conduction": {"O 2p": 0.014, "Ta 5d": 0.986}}, "gap_eV": {"r²SCAN": 3.165, "HSE06": 4.148, "dielectric-dependent hybrid": 4.553, "that hybrid with spin–orbit coupling": 4.452}, "structure_before_relaxing_A": {"symbols": ["O", "O", "O", "O", "O", "O", "O", "O", "O", "O", "O", "O", "Ta", "Ta", "Ta", "Ta", "Na", "Na", "Na", "Na"], "cell": [[5.524, 0.0, 0.0], [0.0, 5.524, 0.0], [0.0, 0.0, 7.736289]], "positions": [[1.2429, 1.5191, -0.193383], [4.0049, 1.2429, 0.193383], [1.5191, 4.2811, -0.193383], [4.2811, 4.0049, 0.193383], [0.276234, 0.0, 1.934072], [2.485766, 2.762, 1.934072], [1.2429, 1.5191, 4.061527], [4.0049, 1.2429, 3.674761], [1.5191, 4.2811, 4.061527], [4.2811, 4.0049, 3.674761], [-0.276234, 0.0, 5.802216], [3.038234, 2.762, 5.802216], [0.0, 0.0, 0.0], [2.762, 2.762, 0.0], [0.0, 0.0, 3.868144], [2.762, 2.762, 3.868144], [2.762, 0.0, 1.934072], [0.0, 2.762, 1.934072], [2.762, 0.0, 5.802216], [0.0, 2.762, 5.802216]]}, "structure_after_relaxing_A": {"symbols": ["O", "O", "O", "O", "O", "O", "O", "O", "O", "O", "O", "O", "Ta", "Ta", "Ta", "Ta", "Na", "Na", "Na", "Na"], "cell": [[5.524, 0.0, 0.0], [0.0, 5.524, 0.0], [0.0, 0.0, 7.760217]], "positions": [[1.204579, 1.555827, 7.489258], [3.966579, 1.206173, 0.270959], [1.557421, 4.317827, 7.489258], [4.319421, 3.968173, 0.270959], [0.378922, 0.065236, 1.940054], [2.383078, 2.827236, 1.940054], [1.204579, 1.555827, 4.151068], [3.966579, 1.206173, 3.609149], [1.557421, 4.317827, 4.151068], [4.319421, 3.968173, 3.609149], [5.145078, -0.065236, 5.820163], [3.140922, 2.696764, 5.820163], [0.0, 0.0, 0.0], [2.762, 2.762, 0.0], [0.0, 0.0, 3.880108], [2.762, 2.762, 3.880108], [2.784828, -0.115817, 1.940054], [-0.022828, 2.646183, 1.940054], [2.739172, 0.115817, 5.820163], [0.022828, 2.877817, 5.820163]]}}, {"material": "K₀.₅Na₀.₅Ta₀.₅Sb₀.₅O₃", "is_an_ordered_model_of_an_alloy": true, "strains_along_the_cell_vectors_in_the_plane_percent": [-0.31, -0.31], "principal_strains_in_the_plane_percent": [-0.31, -0.31], "strain_along_the_growth_percent": 0.92, "mean_bonds_A": {"Ta–O": 1.971, "Sb–O": 1.966}, "mean_B_O_B_angles_degrees": {"in the plane": 170.2, "across the plane": 171.2}, "electronic_permittivity_r2scan": 4.03, "share_of_exact_exchange": 0.248, "orbitals_of_the_edges_r2scan": {"valence": {"O 2p": 0.999}, "conduction": {"O 2s": 0.194, "O 2p": 0.132, "Ta 6s": 0.008, "Ta 5d": 0.311, "Sb 5s": 0.353}}, "gap_eV": {"r²SCAN": 3.667, "HSE06": 4.753, "dielectric-dependent hybrid": 5.496, "that hybrid with spin–orbit coupling": 5.487}, "structure_before_relaxing_A": {"symbols": ["O", "O", "O", "O", "O", "O", "O", "O", "O", "O", "O", "O", "Ta", "Sb", "Sb", "Ta", "K", "Na", "K", "Na"], "cell": [[5.524, 0.0, 0.0], [0.0, 5.524, 0.0], [0.0, 0.0, 7.851462]], "positions": [[1.2429, 1.5191, -0.196265], [4.0049, 1.2429, 0.196265], [1.5191, 4.2811, -0.196265], [4.2811, 4.0049, 0.196265], [0.27623, 0.0, 1.962866], [2.48577, 2.762, 1.962866], [1.2429, 1.5191, 4.121996], [4.0049, 1.2429, 3.729466], [1.5191, 4.2811, 4.121996], [4.2811, 4.0049, 3.729466], [-0.27623, 0.0, 5.888597], [3.03823, 2.762, 5.888597], [0.0, 0.0, 0.0], [2.762, 2.762, 0.0], [0.0, 0.0, 3.925731], [2.762, 2.762, 3.925731], [2.762, 0.0, 1.962866], [0.0, 2.762, 1.962866], [2.762, 0.0, 5.888597], [0.0, 2.762, 5.888597]]}, "structure_after_relaxing_A": {"symbols": ["O", "O", "O", "O", "O", "O", "O", "O", "O", "O", "O", "O", "Ta", "Sb", "Sb", "Ta", "K", "Na", "K", "Na"], "cell": [[5.524, 0.0, 0.0], [0.0, 5.524, 0.0], [-0.000608, -0.000592, 7.908962]], "positions": [[1.270068, 1.496958, 7.758429], [4.060284, 1.30043, -0.001026], [1.463108, 4.222978, 7.909988], [4.253325, 4.02645, 0.150533], [0.08084, 0.12846, 1.978295], [2.632363, 2.681591, 1.976281], [1.264218, 1.490949, 4.104961], [4.06226, 1.298088, 3.952235], [1.461132, 4.22532, 3.956726], [4.259174, 4.032459, 3.804001], [5.442552, -0.129052, 5.930667], [2.891029, 2.841817, 5.932681], [-0.0, -0.0, 0.0], [2.762, 2.762, 0.0], [-0.000304, -0.000296, 3.954481], [2.761696, 2.761704, 3.954481], [2.778567, -0.01704, 1.977276], [0.024077, 2.73754, 1.977241], [2.744825, 0.016448, 5.931686], [-0.024685, 2.785868, 5.931721]]}}], "superlattice": {"thicknesses_A": {"K₀.₅Na₀.₅Ta₀.₅Sb₀.₅O₃": 21.7, "NaTaO₃": 25.2}, "atoms_held": [1, 3, 6, 8, 11, 14, 17, 20, 23, 26, 29, 31, 34, 36, 39, 42, 45, 48, 51, 53, 56, 59, 63, 66, 70, 73, 76, 79, 82, 85, 89, 92, 95, 98, 102, 105, 108, 111, 115, 118], "structure_before_relaxing_A": {"symbols": ["O", "O", "O", "O", "O", "O", "O", "O", "O", "O", "O", "O", "O", "O", "O", "O", "O", "O", "O", "O", "O", "O", "O", "O", "O", "O", "O", "O", "O", "O", "O", "O", "O", "Ta", "Ta", "Ta", "Sb", "Sb", "Sb", "Sb", "Sb", "Ta", "Ta", "Ta", "K", "K", "K", "Na", "Na", "Na", "K", "K", "Na", "Na", "Na", "O", "O", "O", "O", "O", "O", "O", "O", "O", "O", "O", "O", "O", "O", "O", "O", "O", "O", "O", "O", "O", "O", "O", "O", "O", "O", "O", "O", "O", "O", "O", "O", "O", "O", "O", "O", "O", "O", "O", "Ta", "Ta", "Ta", "Ta", "Ta", "Ta", "Ta", "Ta", "Ta", "Ta", "Ta", "Ta", "Ta", "Na", "Na", "Na", "Na", "Na", "Na", "Na", "Na", "Na", "Na", "Na", "Na", "Na"], "cell": [[5.524, 0.0, 0.0], [0.0, 5.524, 0.0], [-0.001672, -0.001628, 46.970351]], "positions": [[1.269004, 1.495922, 46.819818], [1.270068, 1.496958, 7.758429], [1.26946, 1.496366, 15.667391], [4.059676, 1.299838, 7.907936], [4.059068, 1.299246, 15.816898], [1.463716, 4.22357, 0.001026], [1.463108, 4.222978, 7.909988], [1.4625, 4.222386, 15.81895], [4.252717, 4.025858, 8.059495], [4.252109, 4.025266, 15.968457], [0.08084, 0.12846, 1.978295], [0.080232, 0.127868, 9.887257], [0.079624, 0.127276, 17.796219], [2.632363, 2.681591, 1.976281], [2.631755, 2.680999, 9.885243], [2.631147, 2.680407, 17.794205], [1.264218, 1.490949, 4.104961], [1.26361, 1.490357, 12.013923], [1.263002, 1.489765, 19.922885], [4.06226, 1.298088, 3.952235], [4.061652, 1.297496, 11.861197], [4.061044, 1.296904, 19.770159], [1.461132, 4.22532, 3.956726], [1.460524, 4.224728, 11.865688], [1.459916, 4.224136, 19.77465], [4.259174, 4.032459, 3.804001], [4.258566, 4.031867, 11.712963], [4.257958, 4.031275, 19.621925], [5.442552, 5.394948, 5.930667], [5.441944, 5.394356, 13.839629], [2.891029, 2.841817, 5.932681], [2.890421, 2.841225, 13.841643], [2.889813, 2.840633, 21.750605], [-0.0, 0.0, 0.0], [5.523392, 5.523408, 7.908962], [5.522784, 5.522816, 15.817924], [2.761392, 2.761408, 7.908962], [2.760784, 2.760816, 15.817924], [5.523696, 5.523704, 3.954481], [5.523088, 5.523112, 11.863443], [5.52248, 5.52252, 19.772405], [2.761696, 2.761704, 3.954481], [2.761088, 2.761112, 11.863443], [2.76048, 2.76052, 19.772405], [2.778567, 5.50696, 1.977276], [2.777959, 5.506368, 9.886238], [2.777351, 5.505776, 17.7952], [0.024077, 2.73754, 1.977241], [0.023469, 2.736948, 9.886203], [0.022861, 2.736356, 17.795165], [2.744825, 0.016448, 5.931686], [2.744217, 0.015856, 13.840648], [5.499315, 2.785868, 5.931721], [5.498707, 2.785276, 13.840683], [5.498099, 2.784684, 21.749645], [1.202907, 1.554199, 23.418741], [1.202907, 1.554199, 31.178958], [1.202907, 1.554199, 38.939175], [3.964907, 1.204545, 23.960659], [3.964907, 1.204545, 31.720876], [3.964907, 1.204545, 39.481093], [3.966579, 1.206173, 0.270959], [1.555749, 4.316199, 23.418741], [1.555749, 4.316199, 31.178958], [1.555749, 4.316199, 38.939175], [4.317749, 3.966545, 23.960659], [4.317749, 3.966545, 31.720876], [4.317749, 3.966545, 39.481093], [4.319421, 3.968173, 0.270959], [0.37725, 0.063608, 25.629754], [0.37725, 0.063608, 33.389971], [0.37725, 0.063608, 41.150188], [2.381406, 2.825608, 25.629754], [2.381406, 2.825608, 33.389971], [2.381406, 2.825608, 41.150188], [1.202907, 1.554199, 27.840768], [1.202907, 1.554199, 35.600985], [1.202907, 1.554199, 43.361202], [3.964907, 1.204545, 27.298849], [3.964907, 1.204545, 35.059066], [3.964907, 1.204545, 42.819283], [1.555749, 4.316199, 27.840768], [1.555749, 4.316199, 35.600985], [1.555749, 4.316199, 43.361202], [4.317749, 3.966545, 27.298849], [4.317749, 3.966545, 35.059066], [4.317749, 3.966545, 42.819283], [5.143406, 5.457136, 21.749646], [5.143406, 5.457136, 29.509863], [5.143406, 5.457136, 37.27008], [5.143406, 5.457136, 45.030297], [3.13925, 2.695136, 29.509863], [3.13925, 2.695136, 37.27008], [3.13925, 2.695136, 45.030297], [5.522328, 5.522372, 23.6897], [5.522328, 5.522372, 31.449917], [5.522328, 5.522372, 39.210134], [2.760328, 2.760372, 23.6897], [2.760328, 2.760372, 31.449917], [2.760328, 2.760372, 39.210134], [2.762, 2.762, 0.0], [5.522328, 5.522372, 27.569808], [5.522328, 5.522372, 35.330025], [5.522328, 5.522372, 43.090242], [2.760328, 2.760372, 27.569808], [2.760328, 2.760372, 35.330025], [2.760328, 2.760372, 43.090242], [2.783156, 5.406555, 25.629754], [2.783156, 5.406555, 33.389971], [2.783156, 5.406555, 41.150188], [5.4995, 2.644555, 25.629754], [5.4995, 2.644555, 33.389971], [5.4995, 2.644555, 41.150188], [2.7375, 0.114189, 21.749646], [2.7375, 0.114189, 29.509863], [2.7375, 0.114189, 37.27008], [2.7375, 0.114189, 45.030297], [0.021156, 2.876189, 29.509863], [0.021156, 2.876189, 37.27008], [0.021156, 2.876189, 45.030297]]}, "structure_after_relaxing_A": {"symbols": ["O", "O", "O", "O", "O", "O", "O", "O", "O", "O", "O", "O", "O", "O", "O", "O", "O", "O", "O", "O", "O", "O", "O", "O", "O", "O", "O", "O", "O", "O", "O", "O", "O", "Ta", "Ta", "Ta", "Sb", "Sb", "Sb", "Sb", "Sb", "Ta", "Ta", "Ta", "K", "K", "K", "Na", "Na", "Na", "K", "K", "Na", "Na", "Na", "O", "O", "O", "O", "O", "O", "O", "O", "O", "O", "O", "O", "O", "O", "O", "O", "O", "O", "O", "O", "O", "O", "O", "O", "O", "O", "O", "O", "O", "O", "O", "O", "O", "O", "O", "O", "O", "O", "O", "Ta", "Ta", "Ta", "Ta", "Ta", "Ta", "Ta", "Ta", "Ta", "Ta", "Ta", "Ta", "Ta", "Na", "Na", "Na", "Na", "Na", "Na", "Na", "Na", "Na", "Na", "Na", "Na", "Na"], "cell": [[5.524, 0.0, 0.0], [0.0, 5.524, 0.0], [-0.001672, -0.001628, 46.970351]], "positions": [[1.237284, 1.522823, 46.762588], [1.270068, 1.496958, 7.758429], [1.262249, 1.495666, 15.648339], [4.059676, 1.299838, 7.907936], [4.057598, 1.299527, 15.845079], [1.567522, 4.301436, -0.1542], [1.463108, 4.222978, 7.909988], [1.457593, 4.221367, 15.796482], [4.252717, 4.025858, 8.059495], [4.246567, 4.02506, 15.980946], [0.134764, 0.132075, 1.985845], [0.080232, 0.127868, 9.887257], [0.132916, 0.124612, 17.802202], [2.569197, 2.694459, 1.983187], [2.631755, 2.680999, 9.885243], [2.554923, 2.691547, 17.793583], [1.260171, 1.489204, 4.134171], [1.26361, 1.490357, 12.013923], [1.232335, 1.525121, 19.999299], [4.060206, 1.299661, 3.924653], [4.061652, 1.297496, 11.861197], [3.997416, 1.215465, 19.723423], [1.457682, 4.221668, 3.985115], [1.460524, 4.224728, 11.865688], [1.556511, 4.297462, 19.931566], [4.253975, 4.029439, 3.787398], [4.258566, 4.031867, 11.712963], [4.347072, 3.943694, 19.528744], [5.427841, 5.394232, 5.930809], [5.441944, 5.394356, 13.839629], [2.906336, 2.839144, 5.940482], [2.890421, 2.841225, 13.841643], [3.055567, 2.805865, 21.723486], [-0.005319, -0.007336, 0.003457], [5.523392, 5.523408, 7.908962], [5.525917, 5.517869, 15.81878], [2.761392, 2.761408, 7.908962], [2.753511, 2.757614, 15.820735], [5.521619, 5.520142, 3.956553], [5.523088, 5.523112, 11.863443], [5.530331, 5.510038, 19.778432], [2.751786, 2.759122, 3.963225], [2.761088, 2.761112, 11.863443], [2.787592, 2.749786, 19.775296], [2.780485, 5.488147, 1.986184], [2.777959, 5.506368, 9.886238], [2.781597, 5.48311, 17.792763], [0.019259, 2.702901, 2.026441], [0.023469, 2.736948, 9.886203], [0.025185, 2.701228, 17.758767], [2.744872, 0.017169, 5.935806], [2.744217, 0.015856, 13.840648], [5.493829, 2.787213, 5.945629], [5.498707, 2.785276, 13.840683], [5.510194, 2.822684, 21.689029], [1.18371, 1.595192, 23.407769], [1.202907, 1.554199, 31.178958], [1.19638, 1.558968, 38.927547], [3.958688, 1.202097, 23.863788], [3.964907, 1.204545, 31.720876], [3.95505, 1.194591, 39.470106], [3.989582, 1.203538, 0.046779], [1.610929, 4.37278, 23.491073], [1.555749, 4.316199, 31.178958], [1.558921, 4.319659, 38.950713], [4.346903, 3.959653, 23.942098], [4.317749, 3.966545, 31.720876], [4.323241, 3.96049, 39.481825], [4.359568, 3.928363, 0.252059], [0.342374, 0.1024, 25.614447], [0.37725, 0.063608, 33.389971], [0.364538, 0.103898, 41.144665], [2.409475, 2.796394, 25.620394], [2.381406, 2.825608, 33.389971], [2.392508, 2.801171, 41.145258], [1.19305, 1.559726, 27.835445], [1.202907, 1.554199, 35.600985], [1.185722, 1.583905, 43.367779], [3.946742, 1.185057, 27.313695], [3.964907, 1.204545, 35.059066], [3.960526, 1.198338, 42.881767], [1.559921, 4.320018, 27.807853], [1.555749, 4.316199, 35.600985], [1.602219, 4.361429, 43.28483], [4.328868, 3.952905, 27.29416], [4.317749, 3.966545, 35.059066], [4.342638, 3.958056, 42.802155], [5.234498, 5.38512, 21.721605], [5.151693, 5.450593, 29.506171], [5.143406, 5.457136, 37.27008], [5.234618, 5.38483, 45.032758], [3.131993, 2.701928, 29.507296], [3.13925, 2.695136, 37.27008], [3.080305, 2.801453, 45.024217], [5.534889, 5.487559, 23.672994], [5.522328, 5.522372, 31.449917], [5.523294, 5.513552, 39.206076], [2.746191, 2.738055, 23.672545], [2.760328, 2.760372, 31.449917], [2.760521, 2.746764, 39.208042], [2.781022, 2.761701, 0.003971], [5.526706, 5.53046, 27.56511], [5.522328, 5.522372, 35.330025], [5.525728, 5.475523, 43.077191], [2.771904, 2.761919, 27.561672], [2.760328, 2.760372, 35.330025], [2.735367, 2.728389, 43.089212], [2.783021, 5.404134, 25.598641], [2.783156, 5.406555, 33.389971], [2.783784, 5.387335, 41.161006], [5.50953, 2.632183, 25.611278], [5.4995, 2.644555, 33.389971], [5.495108, 2.613126, 41.146833], [2.769603, 0.048476, 21.722613], [2.739249, 0.113308, 29.498376], [2.7375, 0.114189, 37.27008], [2.763048, 0.054333, 45.03464], [0.024435, 2.881698, 29.504922], [0.021156, 2.876189, 37.27008], [-0.01556, 2.820425, 45.070011]]}}, "run_times": ["r²SCAN relaxation of a strained layer in the DFT code, 4 runs (20 atoms): 19 to 94 s each on 16 vCPUs (AMD EPYC).", "r²SCAN bands and permittivity of a strained layer in the DFT code, 2 runs (20 atoms): 45 to 132 s each on 16 vCPUs (AMD EPYC, Intel Xeon).", "r²SCAN, HSE06, dielectric-dependent hybrid and spin–orbit levels of a strained layer in the DFT code, 2 runs (20 atoms): 133 to 179 s each on 16 vCPUs (AMD EPYC, Intel Xeon).", "r²SCAN relaxation of the superlattice (120 atoms): 265 s on 16 vCPUs (Intel Xeon)."]}